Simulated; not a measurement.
{"formula": "Mg3In4Sn", "space_group": "C2/m", "property": "optical response and colour of a metal", "method": {"name": "r²SCAN", "program": "dft", "known_error": "In our tests on 21 metals, its reflectance near 633 nm missed the measured one by 4 percentage points in the median, but by 19 to 28 in copper, TiN and AuAl₂, and in an earlier test by 38 in VN."}, "notes": ["The spectrum is that of independent particles, without local fields or spin–orbit coupling. The free electrons' damping isn't calculated, but taken as 0.1 eV. The transitions between bands are smeared by 0.1 eV, and their lifetimes, which would smooth peaks and dips, are left out.", "A reflectance is a flat surface's at normal incidence, and the colour is that of its mirror reflection in daylight. They and ε are means over polarisations. The film is free-standing and has that mean ε, and the sunlight is AM1.5G. The sphere is far smaller than the wavelength, and a value for a range is a mean over photon energy.", "The lowest plasmon is taken as the first energy at which ε₁ rises through zero with an ε₂ under 2, or under 5 if that zero is sharp. The strongest peak of energy loss can lie far higher. Over 8 eV ε₁ often grazes zero, so the plasmon can be many eV wide, and another zero could have counted. Its energy hasn't been tested against measurement."], "values": {"unscreened_plasma_energy_of_free_electrons_eV": 7.46, "least_unscreened_plasma_energy_over_polarisations_eV": 6.43, "polarisation_of_plasmon_and_onset": "in the direction in which the crystal conducts best", "lowest_plasmon_eV": 11.56, "interband_onset_eV": null, "reflectance_percent": {"450 nm": 76, "550 nm": 81, "633 nm": 85, "650 nm": 85}, "permittivity_at_633_nm": {"ε1": -26, "ε2": 14}, "interband_ε2": {"0.5 eV": 133, "0.75 eV": 60, "1 eV": 47, "1.25 eV": 29, "1.5 eV": 21, "2 eV": 13, "3 eV": 7.7, "5 eV": 1.8}, "plasmonic_quality_−ε1/ε2_at_633_nm": 1.9, "colour_CIELAB": {"L*": 92, "a*": 1, "b*": 3, "C*": 4}, "sunlight_absorbed_by_an_opaque_piece_percent": 16, "daylight_through_a_10_nm_film_percent": 23, "width_of_hyperbolic_range_eV": 0.0, "absorption_of_a_small_sphere_in_water_um2_per_um3": {"400 to 700 nm": 9.8, "700 to 1350 nm": 1.6}, "mean_interband_ε2_from_800_to_2500_nm": 50}, "structure": {"cell": {"a": 25.968, "b": 3.227, "c": 4.861, "beta": 98.39}, "sites": [["Mg", "2a", 0, 0, 0], ["Mg", "4i", 0.2128, 0, 0.2265], ["In", "4i", 0.3296, 0, 0.3054], ["In", "4i", 0.3996, 0, 0.8586], ["Sn", "2d", 0, 0.5, 0.5]], "relaxed_in": "r²SCAN", "starting_structure": "a calculated one from the Alexandria database"}, "ground_state": {"method": "r²SCAN", "program": "dft", "energy_above_hull_meV_per_atom": 112, "magnetic_order": "none"}, "notes_on_the_results": {"notes": ["The free electrons' plasma energy is 7.46 eV (8.2 along b, 7.6 at 31° from c and 6.4 at 39° from a). The plasmon is given for light polarised in the direction in which the crystal conducts best. With the transitions between bands, the lowest plasmon lies at 11.56 eV, where that polarisation's ε₁ rises through zero and ε₂, with the free electrons' part, is 0.14.", "For light polarised in the direction in which the crystal conducts best, the ε₂ of the transitions between bands is already over 1 at 0.3 eV, the lowest energy that is looked at, so no onset is given. A clear window, in which it stays under 1 just above the plasmon, is looked for only where the plasmon lies under 5 eV.", "At 633 nm, by axis, ε is −27 + 6.9i along b, −26 + 14i at 21° from c and −25 + 20i at 30° from a. Depending on the polarisation, the reflectance runs from 79 to 91%, a contrast of 12 points.", "The absorption of a small sphere of it in water has no strong, clear peak between 0.5 and 5 eV, but rises to 147 μm² per μm³ by 5 eV. The sphere's plasmon needs ε₁ near −3.5 and a small ε₂.", "The remaining notes are on the crystal's structure and ground state.", "Another structure of this formula, one from Alexandria in space group C2/m too but with its atoms arranged differently, lies 49 meV per atom below the crystal."]}, "run_times": {"this_property": ["r²SCAN single point with independent-particle optics (8 atoms, 405 k-points, 107 bands, k·p interpolation between the k-points): 63 s on 16 vCPUs (Intel Xeon)."]}}